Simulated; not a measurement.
{"film": "amorphous In–Ga oxide (In:Ga = 3:1)", "defect": "one F in place of an O", "series": "F atoms in place of O in amorphous In–Ga oxide (In:Ga = 3:1), from site to site", "method": "Plane-wave PAW DFT in our DFT code, at the one k-point (¼, ¼, ¼) and at the film's own fixed lattice. r²SCAN found the structures, with the middle of a smooth cutoff at 330 eV in the searches and then at 540 eV. HSE06, DD-PBE0 and HISS are single points at those structures, at 510 eV. DD-PBE0 has 1/ε∞ = 0.255 of exact exchange, by the film's calculated ε∞, and HISS is a double range-separated hybrid. An even number of electrons was relaxed without spin, and then tested for a lower magnetic state in r²SCAN, but not in the hybrids. \"HSE06, relaxed\" is no single point, but has each structure converged again in HSE06. At each charge DFT relaxed starting structures about the site. Where a first round of those gave a form of the wanted sort, with an even number of electrons, a learned potential proposed more. The lowest form of that sort was taken, which needn't be the lowest in the cell. Where hops were searched, it then settled, step by step, into any lower minimum that it reaches with its charge kept, either over less than 0.2 eV or, if that minimum is no hop away, by a way no higher than its lowest hop. The film wasn't annealed about it. At +1 it's the ion F⁻ at the chosen O's site, or within 2.5 Å of it. At −1, r²SCAN searched for a form that traps two further electrons on metals, of which one lies within 4.2 Å of that site or of the ion. Where there is none, or the level (+1/−1) lies over the conduction edge, it's a shallow donor as far as this search shows, and any such trap is at most metastable. Its starts had the ion at or beside its site, so that form and level are for an ion that has had no time to diffuse away. Parting into a neutral vacancy and a distant ion is often lower, and is estimated apart, where both were calculated. That adds the vacancy's formation energy to that of the added ion that is its cell's lowest in r²SCAN, with no interaction or barrier. Charge 0 wasn't searched, since all three traps of one electron that we tested gave it to the band in a larger cell. A formation energy has the Fermi level at the same method's conduction edge, counts F from ½F₂ and O from ½O₂ at rest, and has Kumagai and Oba's correction for a charge's images. A level (q/q′) is the Fermi level at which those charges' lowest forms tie. Unless they say otherwise, levels are counted from the same method's conduction edge in the perfect cell, with its atoms at rest, so a positive one is in the band. The valence edge is that cell's highest filled level, and a level under it means that the holes would rather be in the band. Two charges' forms may lie at different places, and what is calculated from both then includes the energy of that move. The edges are from a 2×2×2 mesh through Γ. Electrons that spread over more than a quarter of the atoms are the band's, and give no value. Atoms' charges and spins, lengths and harmonic wavenumbers are r²SCAN's, the last with all but the defect's own atoms held. A free energy adds the ideal gases, those atoms' modes and an O₂'s spin states, less the chosen O's three modes for each O of the film that those atoms include or replace, and no other change in the film's vibrations or edges. To see whether the glass itself had relaxed, each of r²SCAN's forms was undone and relaxed, which can miss a gain. A form one hop away wasn't, and may include one. It's the end of a hop that was recorded, and others may end lower. In, Ga and Zn count as bonded to O, F or N within 2.65, 2.35 and 2.5 Å, and to Cl within 0.35 more. Two anions are bonded within 2.1 Å, or 2.3 with Cl. A metal's count of O leaves out an added O₂. Its bond to O is broken or made if it passes that length by 0.15 Å on both sides. Coordinates are in Å from the middle of the defect's anions, or from the O that has most of a lone hole, as are a form's distances to the chosen site and to other forms. The film's change leaves out any atom that is added or taken out, with its bonds.", "film's_making": "The film is modelled by 8 cubic, periodic and stoichiometric cells of 180 atoms, with no surface and no hydrogen of their own. A learned potential cooled each from a melt, at 10 K/ps from 1,900 to 700 K, at no pressure. r²SCAN relaxed the cells to zero pressure, though a cube keeps a shear stress of about 1 GPa, and aged them: it put a vacancy (neutral, and +2) or a proton at each O, or a hydride beside each metal atom, relaxed, undid that and relaxed again, and kept any form that was over 0.04 eV lower with no O–O or metal–metal bond. A wider search can still find lower ones. A sputtered or ALD film isn't made so, and its structure may differ.", "known_errors": "At 30 sites of ten such defects in three compositions, r²SCAN's search was repeated with up to twice the starts and other random shakes. Of their 55 forms, 51 kept their energy within 0.05 eV. The other four differed by 0.3 to 0.5 eV (20 to 35% of r²SCAN's mean gap), two each way, so a search can miss a lower form. The two that fell were among the five traps beside F or Cl, so the level (+1/−1) may well be too high, there by 0.15 eV. In cells four times as large, relaxed again in r²SCAN at the lower cutoff and with no new search, 55 formation energies moved by 0.13 eV, and 39 levels by 0.12 (root mean squares; both about 9% of that gap). Those of charged added O, of two holes and of two trapped electrons moved by up to 0.5. At the same structures, 16 r²SCAN levels differed in VASP by 0.04 eV, and 47 formation energies by 0.08 (root mean squares; 3 and 6% of that gap). From each method's conduction edge, 27 two-electron levels of added O, and of N, F or Cl in an O's place, lay on average 0.60 eV higher in r²SCAN than in the RPA with G₀W₀'s edge, and 0.42 higher in HSE06 (20 and 14% of G₀W₀'s gap). DD-PBE0's and HISS's differed from the RPA's by 2 and 4% of it (root mean squares).", "lab_check": "No energy or level of this defect in an amorphous film was compared with a measurement, so those and their trends with composition are unchecked. In crystals, the enthalpies of making ZnF₂ and GaF₃ from their metals' oxides and F₂, with O₂ given off, were compared with measured ones, at 298 K and with r²SCAN's harmonic modes. HSE06's were 2.5% off (0.05 eV for each F; a root mean square), within our bar of 0.2 eV, r²SCAN's and DD-PBE0's 3%, and HISS's 6%. In crystalline In₂O₃ and ZnO, r²SCAN's search found no form that traps further electrons. That agrees with measured films of In₂O₃ and (Mg,Zn)O, in which F is a shallow donor, though most of their F gives no carrier. HSE06's gap of amorphous InGaZnO₄ is 21% under measured ones, and DD-PBE0's and HISS's are 8 to 9% over.", "cell": {"atoms": "In54 Ga18 O108", "side_Å": 13.26, "film's_density_g/cm³": 6.51}, "site": "cell 7, site 149 (In2Ga2), an O that was chosen at random, apart from its cell's others", "that_O_in_the_perfect_film": {"its_metals_(and_how_many_O_each_has)": "Ga at 1.84 Å (4 O), Ga at 1.98 Å (5 O), In at 2.24 Å (6 O), In at 2.43 Å (6 O)", "Bader_charge_e": -1.31, "electron's_potential_energy_over_the_mean_at_O_eV": -0.29, "atoms_within_3.5_Å_of_it_xyz": "O 0.00 0.00 0.00; Ga -0.95 -1.56 0.16; Ga 1.82 -0.09 -0.77; In -0.03 1.61 1.55; In -1.02 1.34 -1.76; O 1.04 0.73 -2.24; O -0.52 2.65 -0.20; O 2.34 -0.93 1.00; O -2.17 0.75 1.76; O -0.13 -2.77 -0.92; O 0.29 0.14 3.07; O -2.78 -1.54 -0.15; O -1.19 -2.36 1.81; O -1.95 -0.28 -2.68; O 2.03 2.29 1.49; O 2.48 -1.79 -1.53; Ga 1.92 -0.79 2.80"}, "cell's_gap_eV": {"r²SCAN": 1.27, "HSE06": 2.28, "DD-PBE0": 3.02, "HISS": 3.25, "HSE06, relaxed": 2.34}, "calculated_static_permittivity_in_the_correction": 15.0, "charges": [{"charge": "+1", "starting_structures": "24", "it_is": "a fluoride ion", "its_anions": [{"atom": "F", "its_metals_(and_how_many_O_each_has)": "Ga at 1.85 Å (3 O), In at 2.36 Å (5 O), In at 2.63 Å (5 O)", "Bader_charge_e": -0.8}], "from_the_chosen_site_Å": 0.25, "film's_change": {"furthest_move": "Ga by 0.35 Å"}, "atoms_within_3.5_Å_xyz": "F 0.00 0.00 0.00; Ga -0.88 -1.62 0.01; In 0.11 1.82 1.50; Ga 2.31 0.14 -0.94; O 1.15 0.77 -2.19; In -0.94 1.51 -1.93; O -0.39 2.67 -0.31; O -2.03 0.89 1.63; O 2.55 -0.66 0.80; O 0.06 -2.64 -1.13; O 0.44 0.27 2.89; O -1.05 -2.28 1.69; O -2.67 -1.46 -0.29; O -1.78 -0.17 -2.81; Ga 2.08 -0.62 2.62; In -1.62 -0.68 3.01", "its_own_atoms'_wavenumbers_cm⁻¹": [471, 270, 191], "formation_energy_eV": {"r²SCAN": -1.11, "HSE06": -0.99, "DD-PBE0": -0.67, "HISS": -0.66, "HSE06, relaxed": -0.95}, "of_which_the_images'_correction_in_r²SCAN_eV": 0.1, "to_add_for_a_free_energy_eV": {"against": "1 bar of F₂ and 0.2 bar of O₂", "100 °C": -0.07, "250 °C": -0.09, "400 °C": -0.12}}, {"charge": "−1", "starting_structures": "45, of which 32 shared their charge with a band, or had no bond to hold it", "it_is": "a fluoride ion, with two electrons trapped near it", "its_anions": [{"atom": "F", "its_metals_(and_how_many_O_each_has)": "Ga at 1.85 Å (3 O), In at 2.39 Å (5 O)", "Bader_charge_e": -0.81}], "trapped_electrons": {"of_the_highest_filled_level": "Ga with 3 O has 25% (and gains 0.77 e), In with 4 O has 13% (and gains 0.31 e)", "closest_of_those_metals": "Ga–In at 2.69 Å, against 3.21 in the perfect film"}, "from_the_chosen_site_Å": 0.22, "film's_change": {"furthest_move": "O by 1.98 Å", "move_over_0.5_Å": "2 O", "bonds_broken": "1 In–O and 1 Ga–O", "bonds_made": "2 In–O"}, "atoms_within_3.5_Å_xyz": "F 0.00 0.00 0.00; Ga -0.84 -1.64 0.16; In 0.12 1.74 1.64; Ga 2.30 0.06 -0.94; O -0.41 2.62 -0.18; In -1.18 1.64 -1.89; O -1.99 0.81 1.76; O 2.52 -0.75 0.96; O 0.09 -2.71 -0.94; O -1.84 -0.31 -2.40; O -0.82 -2.26 1.88; O 0.48 0.22 3.05; O -2.66 -1.66 -0.01", "its_own_atoms'_wavenumbers_cm⁻¹": [456, 224, 181], "trapped_electrons'_Kohn–Sham_level_from_the_conduction_edge_eV": {"r²SCAN": -0.37, "HSE06": -0.91, "DD-PBE0": -1.6, "HISS": -1.43, "HSE06, relaxed": -1.05}, "formation_energy_eV": {"r²SCAN": 1.92, "HSE06": 1.79, "DD-PBE0": 1.47, "HISS": 1.54, "HSE06, relaxed": 1.72}, "of_which_the_images'_correction_in_r²SCAN_eV": 0.06, "to_add_for_a_free_energy_eV": {"against": "1 bar of F₂ and 0.2 bar of O₂", "100 °C": -0.07}}], "between_the_charges'_forms_in_r²SCAN_Å": {"+1 and −1": 0.2}, "levels_from_the_conduction_edge_eV": {"(+1/−1)": {"r²SCAN": 1.52, "HSE06": 1.39, "DD-PBE0": 1.07, "HISS": 1.1, "HSE06, relaxed": 1.34}}, "stablest_of_these_charges_at_the_conduction_edge,_before_any_hop": {"r²SCAN": "+1", "HSE06": "+1", "DD-PBE0": "+1", "HISS": "+1", "HSE06, relaxed": "+1"}, "those_methods_agree_on_it": true, "formation_energy_of_this_site's_bare_vacancy,_before_any_settling_elsewhere,_by_charge_eV": {"+2": {"r²SCAN": 2.55, "HSE06": 2.76, "DD-PBE0": 3.44, "HISS": 4.09, "HSE06, relaxed": 2.79}, "0": {"r²SCAN": 3.79, "HSE06": 3.77, "DD-PBE0": 3.84, "HISS": 4.52}}, "energy_of_filling_it_from_½F₂,_with_electrons_at_the_conduction_edge_eV": {"from charge 0 to +1": {"r²SCAN": -4.9, "HSE06": -4.76, "DD-PBE0": -4.51, "HISS": -5.17}, "from charge +2 to +1": {"r²SCAN": -3.66, "HSE06": -3.75, "DD-PBE0": -4.11, "HISS": -4.74, "HSE06, relaxed": -3.74}}, "if_it_parts_into_that_vacancy_and_a_distant_ion": {"added_ions_compared_in_this_cell": 2, "formation_energy_of_the_lowest_at_−1_eV": {"r²SCAN": -2.98, "HSE06": -2.86, "DD-PBE0": -3.21, "HISS": -3.55, "HSE06, relaxed": -2.9}, "its_sum_with_the_neutral_vacancy's_eV": {"r²SCAN": 0.81, "HSE06": 0.91, "DD-PBE0": 0.63, "HISS": 0.97}, "that_sum_over_the_searched_form_at_−1_eV": {"r²SCAN": -1.11, "HSE06": -0.88, "DD-PBE0": -0.83, "HISS": -0.57}, "level_(+1/−1)_with_that_sum,_from_the_conduction_edge_eV": {"r²SCAN": 0.96, "HSE06": 0.95, "DD-PBE0": 0.65, "HISS": 0.81}, "note": "The bare vacancy is shallow in r²SCAN, so the band may take its electrons."}, "notes": ["At charge −1, in r²SCAN, the highest filled level lies within 0.55 eV of the conduction edge, so in a larger cell the band may take its electrons.", "In r²SCAN, HSE06, DD-PBE0, HISS and relaxed HSE06 it's a shallow donor here, unless the ion can leave its site behind, and this form at −1 is at most metastable."], "note_on_the_runs": "A run of rough relaxations has up to four, with the time of all and the steps of the longest.", "run_times": ["rough r²SCAN relaxations of a search, in our DFT code, 23 runs (180 atoms): 80 to 1,465 s each on 4 vCPUs (AMD EPYC, Intel Xeon).", "relaxations with a learned potential, and not DFT (180 atoms): 6 s on one shared H100.", "r²SCAN relaxation and single point, in our DFT code, 2 runs (180 atoms): 722 to 1,013 s each on 8 vCPUs (Intel Xeon).", "single points in HSE06, DD-PBE0, HISS, with the search for lower states, in our DFT code, 2 runs (180 atoms): 988 to 1,142 s each on 16 vCPUs (AMD EPYC).", "HSE06 relaxation and single point, in our DFT code, 2 runs (180 atoms): 454 to 955 s each on 16 vCPUs (AMD EPYC).", "r²SCAN force constants by finite differences, in our DFT code, 3 runs (180 atoms): 189 to 414 s each on 8 vCPUs (AMD EPYC, Intel Xeon).", "the molecule F₂ in each method, with its modes, in our DFT code (2 atoms): 210 s on 8 vCPUs (AMD EPYC 9755).", "the molecule O₂ in each method, in our DFT code (2 atoms): 43 s on one H200.", "rough r²SCAN relaxations of a search, in our DFT code (180 atoms): 9 s on one H200.", "r²SCAN relaxation and single point, in our DFT code (180 atoms): 24 s on one H200.", "single points in HSE06, DD-PBE0, HISS, with the search for lower states, in our DFT code (180 atoms): 54 s on one H200.", "HSE06 relaxation and single point, in our DFT code (180 atoms): 24 s on one H200.", "single points in r²SCAN, HSE06, DD-PBE0, HISS, with the search for lower states, in our DFT code (180 atoms): 154 s on one H200.", "single points in HSE06, with the search for lower states, in our DFT code (180 atoms): 47 s on one H200."]}